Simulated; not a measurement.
{"formula": "NiAu2InO6", "space_group": "C2/c", "property": "band gap and magnetic moments under pressure", "method": {"name": "r²SCAN+U (U = 2.4 eV on Ni), from cells of slightly less and more volume with the shape and atoms relaxed, at 0 K", "program": "dft", "known_error": "In our tests of r²SCAN on nine mostly stiff crystals without moments, the gap's dE/d ln V was on average 1.0 eV from the measured one and its dE/dP 7 meV per GPa, though a soft crystal's error per GPa can be many times that, and those tests say nothing of a magnet's slopes."}, "notes": ["The slopes leave out spin–orbit coupling, which can change them.", "The remaining notes are on the crystal's structure and ground state.", "In our tests on oxides, the gap in r²SCAN with a U missed measured ones by 0.5 eV on average, and was about as often too wide as too narrow.", "r²SCAN+U can choose the wrong magnetic order, or give one to a crystal that really has none."], "caution": "The crystal's structure or ground state is in some doubt; see the notes after the results.", "values": {"gap_slope_with_pressure_meV_per_GPa": 21.8, "gap_slope_with_log_volume_eV": -2.71, "least_direct_gap_slope_with_log_volume_eV": -3.54, "log_moment_slope_with_log_volume": 1.36, "hydrostatic_bulk_modulus_GPa": 124}, "structure": {"cell": {"a": 11.729, "b": 7.213, "c": 5.767, "beta": 103.47}, "sites": [["Ni", "4e", 0, 0.1113, 0.25], ["Au", "8f", 0.247, 0.363, 0.2502], ["In", "4e", 0, 0.6642, 0.25], ["O", "8f", 0.077, 0.3064, 0.1314], ["O", "8f", 0.084, 0.0788, 0.6315], ["O", "8f", 0.1781, 0.3863, 0.7213]], "relaxed_in": "r²SCAN+U (U = 2.4 eV on Ni)", "starting_structure": "a calculated one from the Alexandria database"}, "ground_state": {"method": "r²SCAN+U", "program": "dft", "energy_above_hull_meV_per_atom": 59, "band_gap_eV": 0.81, "band_gap_with_spin_orbit_eV": 0.74, "magnetic_order": "antiferromagnetic"}, "notes_on_the_results": {"notes": ["With 2% less and more volume (steps of 0.02 in ln V), and the shape and atoms relaxed, in the same magnetic order, the pressure changes by +2.63 and −2.33 GPa, which is a bulk modulus of 124 GPa. Each 1% of volume changes a by 0.10%, b by 0.22% and c by 0.71%, and the angles too.", "The r²SCAN+U gap changes by +56 meV when squeezed and by −52 meV when stretched, so dE/d ln V is −2.71 eV and dE/dP is 21.8 meV per GPa.", "The least direct gap changes by +72 meV when squeezed and by −69 meV when stretched, so its dE/d ln V is −3.54 eV and its dE/dP is 28.5 meV per GPa.", "The integral of the spin density's size, which is 0.15 μB per atom, changes by −2.67% when squeezed and by +2.79% when stretched, so d ln m/d ln V is 1.36.", "The remaining notes are on the crystal's structure and ground state.", "The crystal's relaxation moved far from the starting structure."]}, "run_times": {"this_property": ["r²SCAN+U relaxation in a fixed cell, 7 runs (40 atoms, 90 k-points, spin-polarised): from 64 s (3 steps) to 2.7 min (5 steps) on 16 vCPUs (AMD EPYC), summing to 12 min.", "r²SCAN+U single point with band energies, 3 runs (40 atoms, 90 k-points, bands at 29 k-points, spin-polarised): 59 to 62 s each on 16 vCPUs (AMD EPYC), summing to 3.0 min.", "Together these used 4.0 vCPU-hours."]}}